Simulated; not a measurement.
{"formula": "SrCaZnAsP", "space_group": "Cmc2_1", "property": "Seebeck coefficient against doping and temperature", "of": {"carriers": "holes"}, "method": {"name": "Boltzmann equation at a constant relaxation time, on HSE06's bands with spin–orbit coupling, as our own script fitted them to its levels and r²SCAN's", "program": "The DFT code and BoltzTraP2 26.3.1", "known_error": "In our only tests with gaps over 1 eV in r²SCAN, on three oxides and TiCoSb, whose gaps reach 2.2 eV, it fell short of all 14 measured coefficients, typically by a third. Our checks add no k-points between the lines that a note describes, so a value can occasionally be off by several times what they show, above all where many bands cross near an edge, as in a supercell."}, "notes": ["Each mass is that of one parabolic band with as many holes and the same conductivity or Seebeck coefficient.", "The values without an axis are for grains of all orientations side by side.", "While one sign of carrier conducts, the coefficient depends on how the relaxation time changes with energy, and not on its length. The second set of values has scattering in proportion to the density of states, which in doped crystals missed measurements by more, nearly always falling short, and sometimes had the wrong sign.", "Doping only moves the Fermi level in the static crystal's bands, which is crude at 10²¹ per cm³. Phonon drag and polarons are left out, and whether the crystal can be so doped or so heated isn't calculated.", "The remaining notes are on the crystal's structure and ground state.", "The gap in r²SCAN is typically 20 to 30% too narrow, by our tests."], "structure": {"cell": {"a": 4.223, "b": 16.565, "c": 6.88}, "sites": [["Sr", "4a", 0, 0.1988, 0], ["Ca", "4a", 0, 0.0244, 0.2975], ["Zn", "4a", 0, 0.4095, 0.1443], ["As", "4a", 0, 0.1642, 0.5471], ["P", "4a", 0, 0.443, 0.5058]], "relaxed_in": "r²SCAN", "starting_structure": "a calculated one from the Open Quantum Materials Database"}, "values": {"net_doping_per_cm3": [1e+18, 1e+19, 1e+20, 1e+21], "seebeck_coefficient_microvolt_per_K": {"300 K": [426, 241, 99, 36], "600 K": [546, 351, 177, 69], "900 K": [618, 421, 235, 97]}, "seebeck_coefficient_with_scattering_by_density_of_states_microvolt_per_K": {"300 K": [343, 163, 49, 7], "600 K": [457, 264, 101, 19], "900 K": [524, 328, 148, 34]}, "seebeck_coefficient_by_axis_microvolt_per_K": {"a": {"300 K": [421, 236, 100, 37], "600 K": [546, 351, 180, 73], "900 K": [621, 425, 240, 104]}, "b": {"300 K": [442, 253, 97, 30], "600 K": [549, 353, 174, 59], "900 K": [614, 417, 230, 85]}, "c": {"300 K": [423, 239, 99, 38], "600 K": [545, 350, 176, 70], "900 K": [616, 419, 234, 96]}}, "conductivity_over_relaxation_time_1e18_per_ohm_m_s": {"300 K": [0.057, 0.55, 5.0, 36], "600 K": [0.05, 0.49, 4.6, 35], "900 K": [0.044, 0.44, 4.2, 33]}, "conductivity_over_relaxation_time_by_axis_1e18_per_ohm_m_s": {"a": {"300 K": [0.068, 0.65, 5.7, 44], "600 K": [0.058, 0.58, 5.4, 43], "900 K": [0.052, 0.52, 5.0, 41]}, "b": {"300 K": [0.037, 0.37, 3.7, 25], "600 K": [0.035, 0.35, 3.3, 23], "900 K": [0.031, 0.31, 3.0, 22]}, "c": {"300 K": [0.064, 0.62, 5.6, 39], "600 K": [0.055, 0.55, 5.1, 38], "900 K": [0.049, 0.49, 4.6, 36]}}, "undoped_seebeck_coefficient_microvolt_per_K": {"600 K": -293, "900 K": -216}, "undoped_seebeck_coefficient_with_scattering_by_density_of_states_microvolt_per_K": {"600 K": -598, "900 K": -473}, "undoped_seebeck_coefficient_by_axis_microvolt_per_K": {"a": {"600 K": -663, "900 K": -475}, "b": {"600 K": 268, "900 K": 235}, "c": {"600 K": 263, "900 K": 149}}, "undoped_conductivity_over_relaxation_time_1e18_per_ohm_m_s": {"600 K": 5.2e-06, "900 K": 0.00091}, "undoped_conductivity_over_relaxation_time_by_axis_1e18_per_ohm_m_s": {"a": {"600 K": 9.5e-06, "900 K": 0.0017}, "b": {"600 K": 2.4e-06, "900 K": 0.0004}, "c": {"600 K": 3.8e-06, "900 K": 0.00068}}, "undoped_carriers_of_each_sign_per_cm3": {"600 K": 41000000000000.0, "900 K": 7700000000000000.0}, "fermi_level_below_the_valence_band_top_eV": {"300 K": [-0.06, 0.01, 0.12, 0.37], "600 K": [-0.18, -0.06, 0.09, 0.35], "900 K": [-0.34, -0.16, 0.04, 0.33]}, "conductivity_mass_in_electron_masses": {"300 K": [0.5, 0.51, 0.56, 0.79], "600 K": [0.57, 0.57, 0.61, 0.82], "900 K": [0.64, 0.64, 0.67, 0.86]}, "seebeck_mass_in_electron_masses": {"300 K": [0.59, 0.63, 0.77, 1.2], "600 K": [0.75, 0.76, 0.84, 1.2], "900 K": [0.87, 0.88, 0.93, 1.2]}, "highest_power_factor_over_relaxation_time_1e10_W_per_m_K2_s": {"300 K": null, "600 K": 17, "900 K": 32}, "doping_at_that_power_factor_per_cm3": {"300 K": null, "600 K": 6e+20, "900 K": 6e+20}, "seebeck_coefficient_at_that_power_factor_microvolt_per_K": {"300 K": null, "600 K": 89, "900 K": 122}, "with_a_coefficient_of_at_least_100_microvolt_per_K": {"highest_power_factor_over_relaxation_time_1e10_W_per_m_K2_s": {"300 K": 4.9, "600 K": 17}, "doping_at_that_power_factor_per_cm3": {"300 K": 8e+19, "600 K": 4e+20}, "seebeck_coefficient_at_that_power_factor_microvolt_per_K": {"300 K": 109, "600 K": 102}}, "gap_of_these_bands_eV": 1.39}, "ground_state": {"method": "r²SCAN", "program": "dft", "energy_above_hull_meV_per_atom": 0, "magnetic_order": "none"}, "notes_on_the_results": {"notes": ["The bands are r²SCAN's, corrected by a fit to HSE06's own levels at 42 k-points. Near the edges the fit misses a point that is left out of it by about 3 meV, on average.", "The bands have a gap of 1.39 eV, against a gap of 1.09 eV in r²SCAN with spin–orbit coupling.", "Within 0.3 eV of their top, the valence bands have maxima at Γ (one valley), at Γ (one valley, 0.07 eV lower) and at Γ (one valley, 0.28 eV lower).", "The sums count the calculated bands' states within 1.2 eV of the band edges, with BoltzTraP2's limit on the Fermi function's argument (fd._FD_XMAX) set to 60. For the second set, our script finds the mean squared velocity at each energy in bins of 0.005 meV, on up to eight randomly shifted k-meshes.", "BoltzTraP2 interpolated the bands from 329 k-points that symmetry leaves distinct, and misses further points near the edges by about 1 meV. The crystal's lattice planes lie up to 8.3 Å apart, so each k-point near a band edge was put on a line of 12 across the zone, at right angles to those planes. As a check, the sums were repeated with lines of half as many, and with a Fourier series that is smoother from one line to the next, each time with other random shifts. That changes the given tables of Seebeck coefficients and conductivities by 2% or less, with a coefficient's size taken as at least 86 μV/K and at most 500. Any that it changes by over 5%, or doesn't give, is null, as is an axis's coefficient wherever its conductivity is. So is any mass or power factor that rests on one, or itself changes by over 10%, or whose best doping isn't settled.", "The undoped values hang on the gap, and the coefficient above all on the assumption that electrons and holes have the same relaxation time. At 600 and 900 K they hold only for a perfect crystal, since a real one's defects can outnumber so few carriers. At 300 K so few carriers cross the gap that they aren't given.", "The highest power factor is sought among the dopings of 10¹⁷ to 10²¹ per cm³ that give the coefficient the carriers' own sign, and leave the Fermi level within 0.5 eV of the gap. At 600 K its coefficient is under 100 μV/K in size, so the carriers' own conduction of heat would leave a poor thermoelectric."]}, "run_times": {"this_property": ["r²SCAN+SOC single point with band energies, 5 runs (10 atoms, 48 k-points): from 12 s (bands at 8 k-points) to 49 s (bands at 86 k-points) on 16 vCPUs (AMD EPYC), summing to 2.4 min.", "Gaussian-process model of a hybrid's correction to the bands, 3 runs: 2 s each on 4 vCPUs (AMD EPYC), summing to 6 s.", "HSE06+SOC single point with band energies, 3 runs (10 atoms, 36 k-points, light settings): from 2.1 min (bands at 9 k-points) to 2.8 min (bands at 12 k-points) on 16 vCPUs (AMD EPYC), summing to 7.2 min.", "r²SCAN+SOC single point with band energies, 2 runs (10 atoms, 48 k-points, bands at 76 k-points): 48 to 50 s each on 16 vCPUs (Intel Xeon).", "BoltzTraP2, band interpolation and Boltzmann transport, 3 runs (10 atoms, 16 bands): from 12 s to 17 s (both of those: 329 irreducible k-points) on 4 vCPUs, summing to 46 s.", "BoltzTraP2, band interpolation and search for valleys (10 atoms, 16 bands, 183 irreducible k-points): 4 s on 4 vCPUs (AMD EPYC).", "Together these used 3.1 vCPU-hours."]}}